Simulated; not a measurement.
{"material": "amorphous SiO₂/largely crystalline HfO₂ with an oxide layer of 75% Nb and 25% Te", "family": "dipole layers between amorphous silica and largely crystalline hafnia", "design": {"dopant": "Te", "codopant": "Nb", "share": 75}, "added_cations_1e14_per_cm2": {"Nb": 5.44, "Te": 1.81}, "method": "Learned potentials made this structure. NEP89 quenched the two films, and PET-MAD relaxed them, and then, with every mass set to 25 u, melted the middle of the stack at 5000 K, held it at 3200 K for 4.5 ps, cooled it to 1400 K in 9 ps and then to 100 K, and relaxed it. r²SCAN at 500 eV (PAW, Γ point, dipole correction) then relaxed it for up to 12 steps, towards 0.12 eV/Å. Atoms tagged 0 stayed where the potentials put them, and those tagged 2 moved as one body. The undoped stacks' and crystalline oxides' values were calculated beforehand in the DFT code, with the same PAW files. A threshold shift is the vacuum step of a blank, which is the same stack with a layer of HfO₂, less this stack's.", "check_against_measurements": "This method missed its check: for six elements, differences between mean shifts were 0.32 V off, where 0.25 was allowed and predicting no change gives 0.44. That supports a large change's direction, and not its size. The other quantities are unchecked. No measured shift was compared for Nb. No measured shift was compared for Te.", "limits": "There is no silicon channel, gate metal or fixed charge, and the layer was put at the interface by hand. The potentials have no explicit long-range electrostatics. PET-MAD's energies favour large dipoles more than r²SCAN's do, so it probably exaggerates differences between layers. The slab's free faces can set its gap. The melt's height is fixed by an assumed volume for each oxide, which the added thickness mostly repeats.", "note": "This is one small glass. Its step scatters from glass to glass by 0.6 to 1.2 V, depending on the layer, so only the mean of many is a prediction. A state's shares are as the DFT code divides it among the atoms, and another division would give other shares.", "zero_of_the_shifts": "The blank only adds HfO₂ to HfO₂, which should shift nothing, yet its vacuum step lies 0.26 ± 0.05 V from that of the stack with no layer, for an unknown cause. So the zero of these shifts is unsure by about that much, and those from the blank were mostly more negative than the measured ones.", "threshold_shift_of_all_cells_V": {"mean": -0.487, "standard_error": 0.064, "cells": 126, "mean_from_the_stack_with_no_layer": -0.21}, "r2SCAN": {"vacuum_step_hafnia_less_silica_eV": -0.581, "slab_gap_eV": 3.125, "highest_filled_state_shares": {"O": 0.94, "Si": 0.0, "Hf": 0.05, "Nb": 0.0, "Te": 0.01}, "lowest_empty_state_shares": {"O": 0.32, "Si": 0.02, "Hf": 0.01, "Nb": 0.65, "Te": 0.0}, "threshold_shift_V": -0.881, "largest_force_left_eV_per_angstrom": 0.092, "dopants": {"Nb": {"effective_coordination_number": 4.67, "oxygen_bond_angstrom": 1.921, "share_of_its_oxygens_on_Si": 0.24, "share_of_its_oxygens_on_Hf": 0.66}, "Te": {"effective_coordination_number": 2.99, "oxygen_bond_angstrom": 1.86, "share_of_its_oxygens_on_Si": 0.17, "share_of_its_oxygens_on_Hf": 0.5}}, "Si_O_Si_bridges": 44, "oxygens_on_one_Si": 8, "O_O_bonds": 0}, "structure_from_the_learned_potentials": {"cell_angstrom": [10.5, 10.5, 30.0], "elements": "O Si O O O O O O O O O O O Si Si Si O O Si Si O O O O Si Si O Si Si O Si O Si O O O O Si O Si Si O O O Si O O O O O Si O O O O O O O Si O Si O Si O O Si Si Si Si O O O Hf O O Hf Hf O O O O O O O O O O O O Hf O O O Hf O Hf O O O O O O Hf O Hf O O Hf Hf Hf O O Hf O O O Hf Hf O O O O Hf O Hf Hf O Hf O Hf O Hf O O Hf Hf O O O Hf O O O Hf Nb O O Nb Nb O O O O O O Te O Nb O Te O O O O O Nb O Nb O O O", "tags": "011001110001000011001101111100011001001110000010100101100001111000110011111211222221112122211112112122211122112122221122112121221122211222111212111111111111111111111111111", "positions_angstrom": [[9.02, 7.674, 6.151], [8.071, 7.93, 12.266], [2.877, 6.651, 10.897], [6.569, 7.898, 8.761], [5.704, 0.952, 7.802], [3.107, 4.121, 16.332], [7.193, 6.569, 12.525], [2.47, 1.906, 9.573], [7.184, 9.766, 6.213], [5.627, 4.313, 5.585], [6.888, 3.154, 7.469], [1.117, 3.458, 11.328], [9.786, 10.264, 6.11], [10.114, 6.482, 6.489], [3.222, 9.884, 6.431], [6.782, 3.162, 5.841], [8.965, 5.957, 14.938], [2.36, 3.863, 19.001], [4.653, 4.762, 6.85], [9.652, 3.538, 6.125], [5.573, 6.334, 10.423], [0.511, 6.04, 10.742], [3.261, 10.345, 7.983], [5.676, 2.587, 9.89], [5.807, 5.948, 11.969], [1.857, 6.144, 9.757], [2.297, 9.944, 10.347], [8.888, 4.491, 14.209], [9.175, 4.836, 8.747], [6.327, 1.685, 5.351], [5.993, 0.391, 6.278], [6.997, 10.132, 10.094], [3.165, 10.053, 11.743], [0.166, 2.249, 5.984], [3.303, 5.57, 6.426], [9.338, 10.135, 16.224], [5.41, 5.811, 7.816], [2.508, 6.942, 6.843], [4.754, 10.306, 11.499], [5.029, 3.197, 11.26], [7.714, 8.838, 9.438], [2.224, 7.022, 8.435], [3.272, 8.268, 6.35], [9.987, 6.098, 8.081], [8.67, 9.215, 6.641], [1.891, 0.118, 5.81], [8.456, 8.041, 10.668], [4.352, 3.371, 7.687], [6.959, 1.229, 12.183], [10.084, 5.055, 5.678], [0.534, 0.724, 6.513], [9.44, 4.156, 10.189], [1.067, 7.062, 6.131], [2.353, 0.68, 12.598], [6.012, 4.344, 11.857], [8.748, 9.251, 8.263], [8.274, 3.358, 5.269], [9.363, 3.619, 7.708], [5.638, 2.512, 8.276], [3.63, 3.866, 10.871], [6.397, 10.337, 11.588], [4.498, 6.408, 12.845], [10.449, 4.617, 11.339], [4.597, 10.316, 5.711], [0.81, 0.624, 8.142], [6.348, 6.304, 9.016], [2.28, 3.376, 10.164], [3.039, 7.06, 12.455], [2.168, 0.381, 9.032], [7.698, 5.417, 9.011], [2.461, 1.53, 15.224], [1.945, 4.607, 9.162], [9.331, 5.087, 17.041], [8.933, 3.887, 18.974], [7.298, 8.812, 21.072], [1.99, 0.771, 24.298], [2.223, 10.027, 20.606], [0.444, 4.055, 17.603], [3.739, 7.17, 24.73], [3.739, 9.977, 24.67], [7.238, 9.978, 24.678], [7.241, 1.92, 24.728], [3.74, 4.727, 24.676], [7.445, 3.53, 21.082], [0.332, 3.714, 20.927], [3.832, 6.072, 20.831], [8.98, 4.774, 22.722], [1.676, 6.356, 19.031], [8.988, 7.495, 22.914], [8.989, 0.773, 24.3], [5.488, 10.022, 22.717], [5.594, 3.173, 19.348], [4.055, 0.649, 20.526], [5.486, 9.636, 20.485], [0.093, 6.375, 20.994], [1.99, 6.022, 24.302], [7.706, 1.291, 14.683], [9.489, 6.48, 18.584], [8.978, 10.022, 22.716], [5.0, 8.916, 18.739], [7.237, 4.729, 24.684], [5.488, 4.773, 22.721], [5.491, 0.772, 24.302], [4.761, 2.324, 12.582], [5.457, 5.011, 20.473], [3.682, 8.764, 21.124], [3.739, 1.918, 24.728], [0.24, 3.358, 23.202], [0.335, 2.672, 19.124], [2.142, 5.124, 20.676], [1.987, 4.769, 22.72], [7.024, 9.154, 12.534], [3.741, 8.607, 23.199], [1.99, 2.243, 22.911], [5.49, 7.494, 22.917], [1.987, 10.018, 22.715], [4.218, 8.415, 17.048], [8.851, 5.109, 20.628], [0.237, 9.977, 24.668], [0.24, 7.17, 24.728], [9.364, 1.421, 19.939], [4.897, 5.556, 18.467], [0.24, 8.606, 23.198], [1.772, 6.642, 13.428], [7.24, 3.363, 23.205], [8.828, 10.049, 20.472], [7.241, 7.171, 24.731], [3.74, 3.358, 23.202], [3.677, 3.565, 21.129], [7.474, 2.376, 19.325], [0.241, 1.918, 24.727], [8.988, 6.024, 24.305], [5.492, 2.245, 22.916], [7.154, 6.043, 20.47], [0.645, 9.885, 17.238], [5.49, 6.023, 24.306], [8.99, 2.246, 22.914], [0.238, 4.728, 24.673], [0.295, 1.34, 17.367], [3.711, 2.33, 19.513], [2.978, 6.862, 16.773], [1.989, 7.492, 22.913], [10.469, 1.311, 14.222], [7.239, 8.612, 23.202], [4.028, 0.86, 16.092], [5.694, 7.183, 16.35], [4.272, 1.512, 17.752], [2.11, 5.229, 17.239], [9.1, 1.403, 15.976], [5.032, 9.846, 15.816], [0.59, 5.925, 16.058], [5.218, 2.094, 15.116], [9.823, 4.628, 12.845], [9.432, 7.854, 13.166], [0.599, 8.517, 15.512], [5.538, 5.34, 16.706], [2.673, 9.923, 16.749], [6.438, 2.291, 13.723], [9.444, 3.554, 15.423], [1.565, 2.054, 13.687], [1.635, 8.972, 18.923], [7.34, 4.984, 17.123], [7.399, 3.932, 13.923], [6.966, 0.526, 19.938], [9.643, 9.17, 18.791], [0.257, 7.558, 19.517], [0.24, 9.048, 21.059], [0.205, 7.123, 14.495], [8.007, 1.939, 17.378], [3.065, 8.67, 12.56], [1.774, 1.327, 19.724]]}, "structure_after_r2SCAN": {"cell_angstrom": [10.5, 10.5, 30.0], "elements": "O Si O O O O O O O O O O O Si Si Si O O Si Si O O O O Si Si O Si Si O Si O Si O O O O Si O Si Si O O O Si O O O O O Si O O O O O O O Si O Si O Si O O Si Si Si Si O O O Hf O O Hf Hf O O O O O O O O O O O O Hf O O O Hf O Hf O O O O O O Hf O Hf O O Hf Hf Hf O O Hf O O O Hf Hf O O O O Hf O Hf Hf O Hf O Hf O Hf O O Hf Hf O O O Hf O O O Hf Nb O O Nb Nb O O O O O O Te O Nb O Te O O O O O Nb O Nb O O O", "tags": "011001110001000011001101111100011001001110000010100101100001111000110011111211222221112122211112112122211122112122221122112121221122211222111212111111111111111111111111111", "positions_angstrom": [[9.02, 7.674, 6.151], [8.231, 7.899, 12.258], [3.056, 6.696, 10.848], [6.569, 7.898, 8.761], [5.704, 0.952, 7.802], [3.653, 4.08, 15.984], [7.346, 6.54, 12.52], [2.55, 1.897, 9.527], [7.184, 9.766, 6.213], [5.627, 4.313, 5.585], [6.888, 3.154, 7.469], [1.171, 3.4, 11.267], [9.786, 10.264, 6.11], [10.114, 6.482, 6.489], [3.222, 9.884, 6.431], [6.782, 3.162, 5.841], [9.335, 5.942, 14.971], [3.051, 3.752, 18.764], [4.653, 4.762, 6.85], [9.652, 3.538, 6.125], [5.646, 6.276, 10.449], [0.668, 6.014, 10.704], [3.261, 10.345, 7.983], [5.704, 2.606, 9.889], [5.958, 5.919, 11.986], [2.015, 6.134, 9.765], [2.376, 9.927, 10.327], [9.207, 4.493, 14.21], [9.175, 4.836, 8.747], [6.327, 1.685, 5.351], [5.993, 0.391, 6.278], [7.091, 10.106, 10.07], [3.314, 10.049, 11.679], [0.166, 2.249, 5.984], [3.303, 5.57, 6.426], [9.81, 10.062, 16.117], [5.41, 5.811, 7.816], [2.508, 6.942, 6.843], [4.909, 10.265, 11.465], [5.151, 3.141, 11.334], [7.756, 8.79, 9.44], [2.224, 7.022, 8.435], [3.272, 8.268, 6.35], [9.987, 6.098, 8.081], [8.67, 9.215, 6.641], [1.891, 0.118, 5.81], [8.531, 7.98, 10.634], [4.352, 3.371, 7.687], [7.18, 1.198, 12.086], [10.084, 5.055, 5.678], [0.534, 0.724, 6.513], [9.487, 4.202, 10.195], [1.067, 7.062, 6.131], [2.584, 0.79, 12.425], [6.141, 4.306, 11.908], [8.748, 9.251, 8.263], [8.274, 3.358, 5.269], [9.363, 3.619, 7.708], [5.638, 2.512, 8.276], [3.687, 3.739, 11.062], [6.549, 10.309, 11.573], [4.658, 6.42, 12.847], [10.573, 4.612, 11.292], [4.597, 10.316, 5.711], [0.81, 0.624, 8.142], [6.348, 6.304, 9.016], [2.403, 3.337, 10.19], [3.225, 7.078, 12.409], [2.168, 0.381, 9.032], [7.698, 5.417, 9.011], [3.06, 1.418, 15.043], [2.197, 4.602, 9.197], [9.948, 4.982, 16.978], [9.66, 3.749, 18.791], [8.024, 8.704, 20.865], [2.738, 0.672, 24.093], [2.958, 9.932, 20.404], [1.114, 3.922, 17.339], [4.487, 7.071, 24.524], [4.486, 9.878, 24.465], [7.985, 9.88, 24.473], [7.988, 1.821, 24.523], [4.487, 4.629, 24.47], [8.174, 3.424, 20.883], [1.057, 3.618, 20.711], [4.554, 5.971, 20.654], [9.727, 4.675, 22.517], [2.383, 6.251, 18.84], [9.736, 7.396, 22.709], [9.736, 0.674, 24.095], [6.236, 9.923, 22.512], [6.295, 3.064, 19.144], [4.785, 0.542, 20.314], [6.205, 9.516, 20.263], [0.88, 6.282, 20.871], [2.737, 5.923, 24.097], [8.257, 1.32, 14.434], [10.16, 6.321, 18.567], [9.726, 9.924, 22.511], [5.674, 8.812, 18.513], [7.985, 4.631, 24.478], [6.236, 4.675, 22.516], [6.238, 0.674, 24.097], [5.026, 2.245, 12.656], [6.169, 4.904, 20.286], [4.409, 8.664, 20.914], [4.487, 1.819, 24.523], [0.988, 3.26, 22.997], [1.048, 2.56, 18.907], [2.87, 5.018, 20.474], [2.735, 4.671, 22.515], [7.178, 9.128, 12.52], [4.489, 8.509, 22.994], [2.738, 2.144, 22.706], [6.237, 7.396, 22.712], [2.734, 9.92, 22.51], [4.872, 8.24, 16.846], [9.591, 5.011, 20.432], [0.985, 9.878, 24.463], [0.988, 7.071, 24.523], [10.073, 1.305, 19.744], [5.475, 5.435, 18.267], [0.988, 8.508, 22.993], [1.96, 6.569, 13.313], [7.987, 3.264, 23.0], [9.537, 9.951, 20.298], [7.988, 7.072, 24.526], [4.488, 3.26, 22.997], [4.401, 3.469, 20.92], [8.166, 2.26, 19.152], [0.989, 1.82, 24.522], [9.736, 5.925, 24.1], [6.239, 2.146, 22.711], [7.869, 5.917, 20.296], [1.177, 9.782, 17.082], [6.238, 5.924, 24.101], [9.737, 2.148, 22.709], [0.986, 4.629, 24.468], [0.879, 1.224, 17.184], [4.415, 2.226, 19.32], [3.558, 6.775, 16.516], [2.737, 7.394, 22.708], [11.026, 1.303, 14.186], [7.987, 8.513, 22.997], [4.55, 0.646, 15.959], [6.346, 7.016, 16.174], [4.892, 1.335, 17.583], [2.729, 5.132, 17.016], [9.614, 1.314, 15.769], [5.588, 9.674, 15.579], [1.073, 5.947, 15.962], [5.782, 1.975, 15.099], [10.037, 4.687, 12.808], [9.614, 7.819, 13.121], [1.046, 8.512, 15.325], [6.213, 5.188, 16.561], [3.239, 9.775, 16.573], [6.829, 2.291, 13.655], [9.901, 3.528, 15.31], [2.077, 2.128, 13.665], [2.32, 8.87, 18.738], [7.953, 4.899, 17.155], [7.702, 3.988, 13.95], [7.684, 0.403, 19.732], [10.332, 9.022, 18.613], [0.993, 7.455, 19.38], [0.97, 8.945, 20.864], [0.483, 7.097, 14.419], [8.564, 1.885, 17.188], [3.193, 8.69, 12.543], [2.488, 1.222, 19.522]]}, "run_times": ["melt and quench of 2 cells with the learned potential PET-MAD, 64 runs (171 atoms): 3,088 to 7,959 s each on 4 vCPUs (AMD EPYC, Intel Xeon).", "r²SCAN relaxation, 128 runs (171 atoms): 127 to 1,144 s each on 16 vCPUs (AMD EPYC, Intel Xeon).", "HSE06 single point, 4 runs (171 atoms): 452 to 833 s each on 16 vCPUs (AMD EPYC, Intel Xeon)."]}